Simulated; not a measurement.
{"formula": "Fe2TiSn", "space_group": "Fm-3m", "property": "magnetocrystalline anisotropy and orbital moments", "method": {"name": "r²SCAN with spin–orbit coupling, in the projected form, by second variation, summed by tetrahedra", "program": "dft", "known_error": "On 20 ferromagnetic metals in our tests, given their measured structures and orders, it had the measured easy direction for 16 and the anisotropy constant within a factor of two for 10, but another order can reverse its sign. r²SCAN has no unique form for spins that can tilt. On 60 random magnets with small cells, in the DFT code but with smearing, older PAW data and coarser k-meshes, the spin–orbit part in its multicollinear form, which we trust less, differed from the projected form's by a median of 21%, and had the other sign for 6. In the projected form, second variation came within 10% of self-consistent runs for 56 of the 58 of those that had both."}, "notes": ["The anisotropy is for 0 K, and includes the dipolar energy. We haven't tested the orbital moments against measurements.", "The remaining notes are on the crystal's structure and ground state.", "r²SCAN puts the magnetic metals Cr, Fe and Co too low in energy beside many of their compounds, so one that has been made can seem unstable, most of all where that element is among its competing phases.", "r²SCAN can give a metal moments that are too large, or that the real one lacks, and can choose the wrong order."], "caution": "The crystal's structure or ground state is in some doubt; see the notes after the results.", "values": {"anisotropy_constant_MJ_per_m3": 0.42, "anisotropy_energy_meV_per_magnetic_atom": 0.076, "easy_axis": "c", "direction_is_clear_of_the_k_point_error": true, "orbital_moments_μB": {"spins along c": {"Fe": 0.059}, "spins along a": {"Fe": 0.058}}}, "structure": {"cell": {"a": 6.133}, "sites": [["Fe", "8c", 0.25, 0.25, 0.25], ["Ti", "4a", 0, 0, 0], ["Sn", "4b", 0.5, 0.5, 0.5]], "relaxed_in": "r²SCAN", "starting_structure": "a measured one from the Crystallography Open Database"}, "ground_state": {"method": "r²SCAN", "program": "dft", "energy_above_hull_meV_per_atom": 69, "magnetic_order": "antiferromagnetic"}, "notes_on_the_results": {"notes": ["In the calculated order, spins are opposed in 1/3 of the Fe–Fe pairs at 3.07 Å and in 2/3 at 4.34 Å. The real crystal's pattern can be another.", "Spin–orbit coupling is added to the collinear state by second variation. In r²SCAN the spin moments within atomic spheres are Fe ±2.19 μB.", "The easy axis is c. Spins at right angles to it, along a, cost 0.076 meV per magnetic atom more, so K = 0.42 MJ/m³, to within about 0.05 from the k-points and how they are summed. The order has less symmetry than the crystal, and this is for the domain whose spins are reversed by the shortest step along [011] and kept by that along [110].", "In meV per magnetic atom, the energy along a less that along c is made of +0.106 from spin–orbit coupling in second variation with smearing, +0.019 from removing the smearing and −0.050 from the dipolar fields between the atoms (without a sample's shape). Half the change in each element's spin–orbit energy is Fe +0.056, Ti +0.027, Sn +0.027. That splits what two elements cause together equally between them, and would add up to the first part if second order were exact.", "Orbital moments are means over a site's atoms, projected on orthogonalised (Löwdin) atomic orbitals, in second variation, and positive where parallel to the atom's spin.", "The dipolar part is summed over the spin density of the run without spin–orbit coupling. It leaves out each atom's field on itself, taking an atom to be all the points that lie nearest to it. With touching spheres as the atoms, it would be −0.047 meV per magnetic atom, in place of −0.050.", "In its projected form, r²SCAN sees the spin density only along the direction that is being tested, so a tilt of the spins away from that direction has no exchange field.", "The finest k-mesh has 3,456 points. The directions' energies are summed on it by tetrahedra, which have no smearing but converge more slowly with the k-mesh. The density, the spin and orbital moments and the elements' shares have a Gaussian smearing of 0.1 eV. The PAW data and the cutoff, of 561 eV, are the defaults of the DFT code.", "The remaining notes are on the crystal's structure and ground state.", "In its magnetic order, a distortion strains the crystal by up to 1.1%, which is averaged out in the structure that is given."]}, "run_times": {"this_property": ["r²SCAN single point (8 atoms, 432 k-points, spin-polarised): 21 s on 4 vCPUs (Intel Xeon).", "NumPy and SciPy, dipolar sum over the spin density: 4 s on 4 vCPUs (Intel Xeon).", "r²SCAN single point with force-theorem magnetic anisotropy, continued from the converged state (8 atoms, 432 k-points, 3,456-point k-mesh for the non-self-consistent bands, spin-polarised): 3.1 min on 4 vCPUs (Intel Xeon).", "Together these used 14 vCPU-minutes."]}}